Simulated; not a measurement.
{"formula": "InGaAs2", "space_group": "R3m", "property": "phonon spectrum", "method": {"name": "harmonic phonons by finite displacements in r²SCAN+rVV10", "program": "The DFT code for the forces and phonopy 4.13 for the dynamical matrices, with our own scripts for the force constants, their interpolation and the sums", "known_error": "In our tests of r²SCAN on insulators without moments, the highest optical frequency at Γ, without any longitudinal shift, was typically 1.3% from the measured one (91 crystals) and the entropy at 298 K 1.2% (62), with nine in ten within about 6 and 4%, but one soft polar mode was 30% too low. Those tests had phonopy's usual interpolation, and not this one, which hasn't been tested against measurement. It's least sure for the softest sound waves, which it can make too stiff or too soft, and so for the displacements, above all in layers, chains or molecules."}, "notes": ["The force constants are from frozen waves at 4 distinct wavevectors, on a superlattice that is at least 8 Å across.", "The band gap in r²SCAN+rVV10 is too small for Born charges, so the LO–TO splitting is left out near Γ, and the top of each band of modes may be too low. So may the highest frequency, and any gap between the bands may be too wide or not be real.", "On a superlattice under 10 Å across the displacements may be off by 5% or more, since it has few of the long waves on which they rest.", "The sums over the modes are given whether or not the crystal survives to each temperature, and leave out anharmonicity and thermal expansion.", "An instability between the calculated wavevectors could be missed, as could a weak one to a uniform strain.", "The Debye temperature is that of a Debye spectrum with the same mean frequency, and can lie far from the usual one, which rests on the sound waves.", "Wavevectors q are in the reciprocal axes of the conventional cell."], "caution": "Some of these results are doubtful; see the notes after them.", "structure": {"cell": {"a": 4.147, "c": 20.384}, "sites": [["In", "3a", 0, 0, 0], ["Ga", "3a", 0, 0, 0.4995], ["As", "3a", 0, 0, 0.1291], ["As", "3a", 0, 0, 0.619]], "relaxed_in": "r²SCAN+rVV10", "starting_structure": "a calculated one from the Alexandria database"}, "values": {"has_imaginary_modes": false, "highest_frequency_cm-1": 269, "optical_frequencies_at_gamma_cm-1": [50, 50, 179, 216, 230, 230, 235, 235, 252], "frequencies_at_zone_boundary_cm-1": {"q = (0, 0, 3/2)": [38, 38, 47, 47, 108, 121, 230, 230, 233, 233, 235, 269], "q = (0, 1/2, 1)": [41, 49, 64, 73, 178, 201, 203, 217, 222, 233, 236, 249], "q = (1/2, 0, 1/2)": [49, 77, 78, 91, 156, 167, 203, 216, 220, 234, 242, 254]}, "dispersion_cm-1": {"(ζ, 0, 0)": {"ζ = 0": [0, 0, 0, 50, 50, 179, 216, 230, 230, 235, 235, 252], "ζ = 3/8*": [45, 61, 72, 92, 142, 181, 197, 223, 223, 234, 240, 253], "ζ = 3/4*": [47, 50, 65, 90, 120, 149, 217, 227, 230, 232, 237, 258], "ζ = 9/8*": [32, 46, 55, 64, 90, 146, 227, 230, 232, 233, 234, 262], "ζ = 3/2": [41, 49, 64, 73, 178, 201, 203, 217, 222, 233, 236, 249]}, "(ζ, ζ, 0)": {"ζ = 0": [0, 0, 0, 50, 50, 179, 216, 230, 230, 235, 235, 252], "ζ = 1/6*": [38, 59, 75, 90, 115, 176, 199, 227, 227, 234, 239, 253], "ζ = 1/4*": [49, 75, 88, 106, 145, 178, 193, 215, 225, 234, 242, 251], "ζ = 1/3*": [55, 67, 87, 123, 165, 171, 196, 207, 225, 232, 244, 250], "ζ = 1/2": [41, 49, 64, 73, 178, 201, 203, 217, 222, 233, 236, 249]}, "(0, 0, ζ)": {"ζ = 0": [0, 0, 0, 50, 50, 179, 216, 230, 230, 235, 235, 252], "ζ = 3/8*": [13, 13, 31, 50, 50, 173, 220, 230, 230, 235, 235, 255], "ζ = 3/4*": [25, 25, 50, 50, 60, 158, 227, 230, 230, 234, 234, 261], "ζ = 9/8*": [34, 34, 49, 49, 88, 139, 230, 230, 233, 234, 234, 267], "ζ = 3/2": [38, 38, 47, 47, 108, 121, 230, 230, 233, 233, 235, 269]}}, "density_of_states": {"bin_width_cm-1": 20, "percent_of_modes": [0, 2, 12, 12, 7, 3, 2, 4, 7, 4, 8, 28, 11, 1]}, "mean_frequency_cm-1": 163, "mean_frequency_by_element_cm-1": {"In": 129, "Ga": 165, "As": 178}, "debye_temperature_of_the_mean_frequency_K": 312, "widest_gap_cm-1": 0, "zero_point_energy_meV_per_atom": 30.2, "vibrational_free_energy_meV_per_atom": {"50 K": 29, "100 K": 25, "200 K": 3, "298 K": -29, "600 K": -170, "1000 K": -416}, "vibrational_entropy_J_per_K_mol_atoms": {"50 K": 5.1, "100 K": 13.3, "200 K": 26.6, "298 K": 35.7, "600 K": 52.6, "1000 K": 65.2}, "isochoric_heat_capacity_J_per_K_mol_atoms": {"50 K": 8.0, "100 K": 15.9, "200 K": 21.9, "298 K": 23.5, "600 K": 24.6, "1000 K": 24.8}, "isochoric_specific_heat_at_298_K_J_per_g_K": 0.281, "mean_on_site_force_constant_N_per_m": {"In": 153, "Ga": 133, "As": 163}, "rms_displacement_along_one_axis_at_298_K_Å": {"In": 0.113, "Ga": 0.104, "As": 0.101}, "rms_displacement_along_one_axis_at_0_K_Å": {"In": 0.042, "Ga": 0.045, "As": 0.042}, "rms_displacement_by_axis_at_298_K_Å": {"In": {"c": 0.109, "perpendicular to c": 0.115}, "Ga": {"c": 0.104, "perpendicular to c": 0.103}, "As": {"c": 0.099, "perpendicular to c": 0.102}}}, "ground_state": {"method": "r²SCAN+rVV10", "program": "dft", "energy_above_hull_meV_per_atom": 34, "magnetic_order": "none"}, "notes_on_the_results": {"notes": ["For the interpolation, each force constant is shared among its pair's periodic images, with weights that fall as the seventh power of their distance, and the shares are then adjusted to meet Born and Huang's conditions of rotational invariance and zero stress. That leaves the modes at the superlattice's own wavevectors as they were calculated.", "With so small a gap the electrons are smeared by 0.15 eV, as a metal's are, which can put some of them across it.", "The zone's boundary is listed only where a wave doubles the cell. The softest mode there has 56% of its kinetic energy on In and 38% on As, and moves the atoms mostly perpendicular to c.", "The spectrum has no gap wider than 6 cm⁻¹.", "The dispersion's lines are in the reciprocal axes of the conventional cell, and run from Γ up to the wave that doubles the primitive cell. A point with * is interpolated, which is least sure for the lowest branches, and can make a real mode imaginary, or an imaginary one real. On a superlattice under 10 Å across, a low mode with * can be off by half or more, as one was in our test of HfVGe. Without the LO–TO splitting, its longitudinal modes may be too low at ζ = 0, and any interpolated point is less sure.", "The remaining notes are on the crystal's structure and ground state.", "Another structure of this formula, one from Alexandria in space group I-42d, lies 25 meV per atom below the crystal.", "In r²SCAN+rVV10, a gap as narrow as this crystal's is often half the real one, or less."]}, "run_times": {"this_property": ["r²SCAN+rVV10 single point (4 atoms, 1,568 k-points): 29 s on 4 vCPUs (AMD EPYC).", "r²SCAN+rVV10 single point, 28 runs: from 16 s (4 atoms, 1,568 k-points) to 79 s (8 atoms, 784 k-points) on 16 vCPUs, summing to 17 min.", "phonopy, phonon spectrum and thermal properties from given force constants (4 atoms): 2 s on 4 vCPUs (AMD EPYC).", "phonopy, phonon spectrum and thermal properties from given force constants (4 atoms): 1 s on 1 vCPU (Intel Xeon).", "phonopy, phonon density of states from given force constants (4 atoms): 1 s on 1 vCPU (Intel Xeon).", "phonopy, phonon dispersion from given force constants (4 atoms): 1 s on 1 vCPU (Intel Xeon).", "Together these used 4.7 vCPU-hours."]}}